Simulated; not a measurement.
{"material": "Ag on β-Ga₂O₃(100)", "family": "contacts to zinc oxide and gallium oxide", "design": {"semiconductor": "beta-Ga2O3", "face": "(100)", "contact": "Ag"}, "name": "Ag on β-Ga₂O₃(100)", "semiconductor": "beta-Ga2O3", "semiconductor_face": "(100)", "contact": "Ag", "contact_structure": "fcc", "contact_space_group": "Fm-3m", "spin": "none, so any magnetic order is left out", "terminating_element": null, "segregated_element": null, "method": "Periodic cells of alternating semiconductor and contact, each with two interfaces and its own orientation of the contact, which takes the strain. The learned potential PET-MAD chose each cell's endings and arrangement. The DFT code then relaxed all but the semiconductor's middle in r²SCAN (PAW, 480 eV). A barrier joins r²SCAN's Fermi level to the bulk's HSE06 band edges through the electrostatic potential in that middle. It and the interface energy are means of the cell's two interfaces. The interface energy is against the bulk semiconductor and the strained contact, whose strain energy is the learned potential's, at the chemical potentials given, which are in the middle of any range that is left free, and against the pure element for any added atoms. That with no reservoir has each cell at the potentials that favour it least, of those that the two crystals allow. A relaxation has settled once its forces are under 0.12 eV/Å and the next step promises under 0.03 eV, or once they are under 0.35 eV/Å and two steps have gained under 0.03 eV.", "check_against_measurements": {"summary": "This method failed its comparison with measurements on such contacts. Against published electron barriers of 28 contacts on ZnO and β-Ga₂O₃, it was 0.57 eV off (root mean square), and 0.28 eV too low on average. The difference between two contacts was 0.75 eV off, which is worse than the 0.25 eV of predicting none, as it makes barriers vary with the metal far more than measured ones do. Compounds and interface energies are unchecked. That comparison came before the search was made to favour stoichiometric faces, and a rerun of most of its cases was still worse than predicting none. The calculated gaps of ZnO and β-Ga₂O₃ are only 2.50 and 4.19 eV, against a measured 3.35 (as quoted in Allen's thesis, University of Canterbury, 2008) and 4.88 (as quoted by Mock et al., Physical Review B 96, 245205, 2017), so hole barriers are probably too low. So these values are this method's, and aren't known to be a real contact's.", "properties": {}}, "notes": ["every interface is clean and at 0 K; the search lets the outer 3 to 4 Å of each crystal mix, which for a reactive metal can take up most or all of the contact, as that may be only 11 Å thick", "the search is short and can miss the lowest arrangement, and the barriers have no image lowering or band bending", "the k-mesh is shifted to leave out the zone's centre, so states at a band's very edge aren't sampled; a negative barrier means that the Fermi level lies in the band, and its size is rough", "in choosing the cells, any more or less O than a stoichiometric face has was priced at whichever end of the semiconductor's range of chemical potentials favours it least"], "caution": "Some of these results are doubtful; see the notes after them.", "electron_barrier_eV": 0.32, "hole_barrier_eV": 3.87, "hse06_band_gap_eV": 4.19, "interface_energy_J_per_m2": 1.29, "interface_energy_with_no_reservoir_J_per_m2": 1.29, "values_are": "means over the cells", "cells_without_a_result": 0, "barrier_standard_error_eV": 0.16, "barrier_standard_error_is": "from the 0.27 eV by which such a contact's cells usually scatter", "chemical_potentials_against_the_elements_eV": {"Ga": -2.61, "O": -1.74, "Ag": 0.0}, "cells": [{"contact_face": "(100)", "contact_strains_percent": [4.7, 0.0], "area_angstrom2": 35.3, "formula": "Ag28Ga32O48", "electron_barrier_eV": 0.42, "hole_barrier_eV": 3.77, "interface_energy_J_per_m2": 1.25, "k_mesh": [6, 4, 1], "largest_force_eV_per_angstrom": 0.096, "relaxation_settled": true, "thickest_mixed_layer_angstrom": 0.0, "contact_atoms": 28, "contact_atoms_over_3.6_angstrom_from_the_semiconductors": 20, "structure_from_the_learned_potential": {"lattice_angstrom": [[0.0, 5.808, 0.0], [-6.077, 0.0, 0.0], [1.527, 1.402, 39.01]], "species": ["Ag", "Ag", "Ag", "Ag", "Ag", "Ag", "Ag", "Ag", "O", "O", "O", "O", "Ga", "Ga", "Ga", "Ga", "O", "O", "O", "O", "Ga", "Ga", "Ga", "Ga", "O", "O", "O", "O", "O", "O", "O", "O", "Ga", "Ga", "Ga", "Ga", "O", "O", "O", "O", "Ga", "Ga", "Ga", "Ga", "O", "O", "O", "O", "O", "O", "O", "O", "Ga", "Ga", "Ga", "Ga", "O", "O", "O", "O", "Ga", "Ga", "Ga", "Ga", "O", "O", "O", "O", "O", "O", "O", "O", "Ga", "Ga", "Ga", "Ga", "O", "O", "O", "O", "Ga", "Ga", "Ga", "Ga", "O", "O", "O", "O", "Ag", "Ag", "Ag", "Ag", "Ag", "Ag", "Ag", "Ag", "Ag", "Ag", "Ag", "Ag", "Ag", "Ag", "Ag", "Ag", "Ag", "Ag", "Ag", "Ag"], "cartesian_positions_angstrom": [[-3.035, 2.954, -15.509], [-6.074, 2.954, -15.509], [-3.036, 0.049, -15.508], [-6.074, 0.049, -15.508], [-1.516, 1.498, -13.569], [-4.554, 1.498, -13.569], [-1.517, 4.409, -13.566], [-4.555, 4.409, -13.566], [-1.518, 1.666, -11.044], [-4.556, 1.666, -11.044], [-4.558, 4.211, -11.022], [-1.519, 4.211, -11.022], [-3.039, 2.936, -10.749], [-0.001, 2.936, -10.749], [-1.517, 0.039, -10.082], [-4.555, 0.039, -10.082], [-3.036, 0.061, -9.058], [0.002, 0.061, -9.058], [-3.038, 2.906, -8.874], [0.0, 2.906, -8.874], [-1.519, 2.94, -7.816], [-4.557, 2.94, -7.816], [-3.038, 5.766, -7.054], [0.0, 5.766, -7.054], [-1.518, 4.568, -7.019], [-4.556, 4.568, -7.019], [-4.556, 1.34, -6.906], [-1.518, 1.34, -6.906], [-3.038, 0.153, -5.077], [0.001, 0.153, -5.077], [-3.038, 2.77, -4.931], [0.0, 2.77, -4.931], [-1.519, 1.561, -4.864], [-4.557, 1.561, -4.864], [-3.038, 4.38, -4.054], [0.0, 4.38, -4.054], [-1.519, 4.423, -3.02], [-4.557, 4.423, -3.02], [-1.519, 1.426, -2.931], [-4.557, 1.426, -2.931], [0.0, 1.469, -1.897], [-3.038, 1.469, -1.897], [-1.519, 4.288, -1.087], [-4.557, 4.288, -1.087], [0.0, 3.079, -1.02], [-3.038, 3.079, -1.02], [0.0, 5.69, -0.913], [-3.038, 5.69, -0.913], [-1.519, 4.504, 0.913], [-4.557, 4.504, 0.913], [-1.519, 1.308, 1.02], [-4.557, 1.308, 1.02], [0.0, 0.099, 1.087], [-3.038, 0.099, 1.087], [-1.519, 2.918, 1.897], [-4.557, 2.918, 1.897], [0.0, 2.961, 2.931], [-3.038, 2.961, 2.931], [0.0, 5.772, 3.02], [-3.038, 5.772, 3.02], [-4.557, 0.006, 4.054], [-1.519, 0.006, 4.054], [0.0, 2.826, 4.864], [-3.038, 2.826, 4.864], [-4.557, 1.616, 4.931], [-1.519, 1.616, 4.931], [-4.557, 4.233, 5.077], [-1.519, 4.233, 5.076], [-3.038, 3.044, 6.908], [-6.076, 3.044, 6.908], [-3.039, 5.624, 7.024], [-0.001, 5.624, 7.024], [-4.559, 4.427, 7.054], [-1.52, 4.427, 7.053], [-3.038, 1.446, 7.818], [-6.076, 1.446, 7.818], [-1.519, 1.476, 8.876], [-4.557, 1.476, 8.876], [-1.52, 4.322, 9.058], [-4.558, 4.322, 9.058], [-3.039, 4.347, 10.083], [-6.077, 4.347, 10.083], [-1.521, 1.451, 10.752], [-4.559, 1.451, 10.752], [-3.038, 0.174, 11.023], [-0.0, 0.174, 11.023], [-0.002, 2.72, 11.045], [-3.04, 2.72, 11.045], [-6.067, 5.807, 13.56], [-3.029, 5.807, 13.56], [-6.068, 2.913, 13.563], [-3.029, 2.913, 13.563], [-1.51, 4.358, 15.504], [-4.548, 4.358, 15.504], [-4.547, 1.453, 15.503], [-1.509, 1.453, 15.503], [-6.066, 5.808, 17.512], [-3.027, 5.808, 17.512], [-6.066, 2.903, 17.511], [-3.027, 2.903, 17.511], [-4.546, 4.355, 19.499], [-1.508, 4.355, 19.499], [-4.546, 1.452, 19.503], [-1.508, 1.452, 19.503], [-3.027, 2.904, 21.492], [-6.065, 2.904, 21.492], [-3.027, 5.806, 21.491], [-6.065, 5.806, 21.491]]}, "structure_relaxed_in_r2scan": {"lattice_angstrom": [[0.0, 5.808, 0.0], [-6.077, 0.0, 0.0], [1.527, 1.415, 38.942]], "species": ["Ag", "Ag", "Ag", "Ag", "Ag", "Ag", "Ag", "Ag", "O", "O", "O", "O", "Ga", "Ga", "Ga", "Ga", "O", "O", "O", "O", "Ga", "Ga", "Ga", "Ga", "O", "O", "O", "O", "O", "O", "O", "O", "Ga", "Ga", "Ga", "Ga", "O", "O", "O", "O", "Ga", "Ga", "Ga", "Ga", "O", "O", "O", "O", "O", "O", "O", "O", "Ga", "Ga", "Ga", "Ga", "O", "O", "O", "O", "Ga", "Ga", "Ga", "Ga", "O", "O", "O", "O", "O", "O", "O", "O", "Ga", "Ga", "Ga", "Ga", "O", "O", "O", "O", "Ga", "Ga", "Ga", "Ga", "O", "O", "O", "O", "Ag", "Ag", "Ag", "Ag", "Ag", "Ag", "Ag", "Ag", "Ag", "Ag", "Ag", "Ag", "Ag", "Ag", "Ag", "Ag", "Ag", "Ag", "Ag", "Ag"], "cartesian_positions_angstrom": [[-3.036, 2.946, -15.53], [-6.075, 2.946, -15.53], [-3.036, 0.041, -15.531], [-6.075, 0.041, -15.531], [-1.517, 1.49, -13.592], [-4.556, 1.49, -13.593], [-1.517, 4.401, -13.591], [-4.556, 4.401, -13.591], [-1.519, 1.675, -10.959], [-4.557, 1.675, -10.959], [-4.557, 4.209, -10.938], [-1.519, 4.209, -10.938], [-3.038, 2.94, -10.76], [0.0, 2.941, -10.76], [-1.519, 0.043, -10.056], [-4.557, 0.043, -10.056], [-3.038, 0.058, -9.002], [0.0, 0.058, -9.002], [-3.038, 2.914, -8.842], [0.0, 2.914, -8.842], [-1.519, 2.944, -7.819], [-4.557, 2.944, -7.82], [-3.038, 5.758, -7.054], [0.0, 5.758, -7.054], [-1.519, 4.556, -6.954], [-4.557, 4.556, -6.955], [-4.557, 1.344, -6.867], [-1.519, 1.344, -6.866], [-3.038, 0.163, -5.035], [0.0, 0.163, -5.035], [-3.038, 2.77, -4.931], [0.0, 2.77, -4.931], [-1.519, 1.561, -4.864], [-4.557, 1.561, -4.864], [-3.038, 4.38, -4.054], [0.0, 4.38, -4.054], [-1.519, 4.423, -3.02], [-4.557, 4.423, -3.02], [-1.519, 1.426, -2.931], [-4.557, 1.426, -2.931], [0.0, 1.469, -1.897], [-3.038, 1.469, -1.897], [-1.519, 4.288, -1.087], [-4.557, 4.288, -1.087], [0.0, 3.079, -1.02], [-3.038, 3.079, -1.02], [0.0, 5.69, -0.913], [-3.038, 5.69, -0.913], [-1.519, 4.504, 0.913], [-4.557, 4.504, 0.913], [-1.519, 1.308, 1.02], [-4.557, 1.308, 1.02], [0.0, 0.099, 1.087], [-3.038, 0.099, 1.087], [-1.519, 2.918, 1.897], [-4.557, 2.918, 1.897], [0.0, 2.961, 2.931], [-3.038, 2.961, 2.931], [0.0, 5.772, 3.02], [-3.038, 5.772, 3.02], [-4.557, 0.006, 4.054], [-1.519, 0.006, 4.054], [0.0, 2.826, 4.864], [-3.038, 2.826, 4.864], [-4.557, 1.616, 4.931], [-1.519, 1.616, 4.931], [-4.557, 4.224, 5.036], [-1.519, 4.224, 5.036], [-3.038, 3.044, 6.867], [-6.077, 3.044, 6.867], [-3.038, 5.64, 6.956], [0.0, 5.64, 6.955], [-4.557, 4.437, 7.056], [-1.519, 4.438, 7.056], [-3.038, 1.444, 7.82], [-6.076, 1.444, 7.82], [-1.519, 1.475, 8.843], [-4.557, 1.476, 8.843], [-1.519, 4.331, 9.004], [-4.557, 4.33, 9.004], [-3.038, 4.346, 10.058], [-6.076, 4.346, 10.058], [-1.519, 1.449, 10.76], [-4.557, 1.449, 10.76], [-3.037, 0.181, 10.94], [0.0, 0.181, 10.94], [0.001, 2.714, 10.961], [-3.038, 2.714, 10.961], [-6.067, 5.808, 13.598], [-3.029, 5.808, 13.598], [-6.067, 2.912, 13.599], [-3.029, 2.912, 13.599], [-1.51, 4.36, 15.539], [-4.548, 4.36, 15.539], [-4.548, 1.456, 15.537], [-1.51, 1.456, 15.537], [-6.067, 5.811, 17.529], [-3.029, 5.811, 17.529], [-6.067, 2.909, 17.528], [-3.029, 2.909, 17.528], [-4.548, 4.36, 19.477], [-1.509, 4.36, 19.477], [-4.548, 1.457, 19.475], [-1.509, 1.457, 19.475], [-3.028, 2.907, 21.424], [-6.067, 2.907, 21.424], [-3.028, 5.813, 21.423], [-6.067, 5.813, 21.423]]}}, {"contact_face": "(110)", "contact_strains_percent": [0.0, -1.3], "area_angstrom2": 70.6, "formula": "Ag54Ga64O96", "electron_barrier_eV": 0.1, "hole_barrier_eV": 4.09, "interface_energy_J_per_m2": 1.31, "k_mesh": [6, 2, 1], "largest_force_eV_per_angstrom": 0.081, "relaxation_settled": true, "thickest_mixed_layer_angstrom": 0.0, "contact_atoms": 54, "contact_atoms_over_3.6_angstrom_from_the_semiconductors": 42, "structure_from_the_learned_potential": {"lattice_angstrom": [[0.0, 5.808, 0.0], [-12.153, 0.0, 0.0], [-2.554, 1.402, 38.379]], "species": ["Ag", "Ag", "Ag", "Ag", "Ag", "Ag", "Ag", "Ag", "Ag", "Ag", "Ag", "Ag", "Ag", "Ag", "Ag", "Ag", "Ag", "Ag", "O", "O", "O", "O", "O", "O", "O", "O", "Ga", "Ga", "Ga", "Ga", "Ga", "Ga", "Ga", "Ga", "O", "O", "O", "O", "O", "O", "O", "O", "Ga", "Ga", "Ga", "Ga", "Ga", "Ga", "Ga", "Ga", "O", "O", "O", "O", "O", "O", "O", "O", "O", "O", "O", "O", "O", "O", "O", "O", "Ga", "Ga", "Ga", "Ga", "Ga", "Ga", "Ga", "Ga", "O", "O", "O", "O", "O", "O", "O", "O", "Ga", "Ga", "Ga", "Ga", "Ga", "Ga", "Ga", "Ga", "O", "O", "O", "O", "O", "O", "O", "O", "O", "O", "O", "O", "O", "O", "O", "O", "Ga", "Ga", "Ga", "Ga", "Ga", "Ga", "Ga", "Ga", "O", "O", "O", "O", "O", "O", "O", "O", "Ga", "Ga", "Ga", "Ga", "Ga", "Ga", "Ga", "Ga", "O", "O", "O", "O", "O", "O", "O", "O", "O", "O", "O", "O", "O", "O", "O", "O", "Ga", "Ga", "Ga", "Ga", "Ga", "Ga", "Ga", "Ga", "O", "O", "O", "O", "O", "O", "O", "O", "Ga", "Ga", "Ga", "Ga", "Ga", "Ga", "Ga", "Ga", "O", "O", "O", "O", "O", "O", "O", "O", "Ag", "Ag", "Ag", "Ag", "Ag", "Ag", "Ag", "Ag", "Ag", "Ag", "Ag", "Ag", "Ag", "Ag", "Ag", "Ag", "Ag", "Ag", "Ag", "Ag", "Ag", "Ag", "Ag", "Ag", "Ag", "Ag", "Ag", "Ag", "Ag", "Ag", "Ag", "Ag", "Ag", "Ag", "Ag", "Ag"], "cartesian_positions_angstrom": [[-4.538, 4.395, -16.265], [-4.538, 1.492, -16.267], [-8.613, 4.395, -16.238], [-8.613, 1.492, -16.238], [-0.469, 4.395, -16.241], [-0.468, 1.492, -16.24], [-6.57, 0.038, -14.798], [-6.57, 2.943, -14.786], [-2.509, 0.037, -14.796], [-2.509, 2.942, -14.785], [-10.618, 0.038, -14.725], [-10.618, 2.943, -14.712], [-4.541, 1.485, -13.446], [-4.542, 4.4, -13.441], [-8.568, 1.487, -13.376], [-8.567, 4.398, -13.374], [-0.514, 1.485, -13.372], [-0.515, 4.397, -13.372], [-4.556, 1.667, -11.053], [-7.602, 1.663, -11.048], [-1.511, 1.663, -11.048], [-4.557, 4.211, -11.035], [-10.634, 1.666, -11.019], [-7.602, 4.215, -11.026], [-1.512, 4.216, -11.025], [-10.635, 4.215, -10.995], [-6.098, 2.936, -10.758], [-12.128, 2.939, -10.737], [-3.016, 2.937, -10.758], [-9.144, 2.938, -10.739], [-10.632, 0.042, -10.077], [-1.513, 0.041, -10.079], [-4.555, 0.039, -10.079], [-7.598, 0.04, -10.08], [-3.037, 0.061, -9.06], [-6.074, 0.061, -9.061], [-9.11, 0.06, -9.047], [-0.001, 0.06, -9.046], [-6.077, 2.908, -8.883], [-3.037, 2.908, -8.881], [-9.112, 2.906, -8.86], [-0.002, 2.906, -8.858], [-10.633, 2.94, -7.808], [-4.558, 2.941, -7.824], [-1.523, 2.941, -7.812], [-7.592, 2.941, -7.813], [-9.114, 5.764, -7.054], [-0.0, 5.764, -7.053], [-3.038, 5.768, -7.052], [-6.076, 5.767, -7.052], [-4.556, 4.568, -7.023], [-7.589, 4.567, -7.012], [-1.524, 4.567, -7.011], [-10.632, 4.566, -7.006], [-4.557, 1.343, -6.909], [-10.633, 1.339, -6.899], [-7.588, 1.341, -6.903], [-1.524, 1.341, -6.902], [-3.042, 0.154, -5.073], [-0.002, 0.154, -5.074], [-9.111, 0.154, -5.074], [-6.072, 0.154, -5.073], [-3.038, 2.77, -4.931], [0.0, 2.77, -4.931], [-9.115, 2.77, -4.931], [-6.076, 2.77, -4.931], [-1.519, 1.561, -4.864], [-10.634, 1.561, -4.864], [-7.596, 1.561, -4.864], [-4.557, 1.561, -4.864], [-3.038, 4.38, -4.054], [0.0, 4.38, -4.054], [-9.115, 4.38, -4.054], [-6.076, 4.38, -4.054], [-1.519, 4.423, -3.02], [-10.634, 4.423, -3.02], [-7.596, 4.423, -3.02], [-4.557, 4.423, -3.02], [-1.519, 1.426, -2.931], [-10.634, 1.426, -2.931], [-7.596, 1.426, -2.931], [-4.557, 1.426, -2.931], [0.0, 1.469, -1.897], [-9.115, 1.469, -1.897], [-6.076, 1.469, -1.897], [-3.038, 1.469, -1.897], [-1.519, 4.288, -1.087], [-10.634, 4.288, -1.087], [-7.596, 4.288, -1.087], [-4.557, 4.288, -1.087], [0.0, 3.079, -1.02], [-9.115, 3.079, -1.02], [-6.076, 3.079, -1.02], [-3.038, 3.079, -1.02], [0.0, 5.69, -0.913], [-9.115, 5.69, -0.913], [-6.076, 5.69, -0.913], [-3.038, 5.69, -0.913], [-1.519, 4.504, 0.913], [-10.634, 4.504, 0.913], [-7.596, 4.504, 0.913], [-4.557, 4.504, 0.913], [-1.519, 1.308, 1.02], [-10.634, 1.308, 1.02], [-7.596, 1.308, 1.02], [-4.557, 1.308, 1.02], [0.0, 0.099, 1.087], [-9.115, 0.099, 1.087], [-6.076, 0.099, 1.087], [-3.038, 0.099, 1.087], [-1.519, 2.918, 1.897], [-10.634, 2.918, 1.897], [-7.596, 2.918, 1.897], [-4.557, 2.918, 1.897], [0.0, 2.961, 2.931], [-9.115, 2.961, 2.931], [-6.076, 2.961, 2.931], [-3.038, 2.961, 2.931], [0.0, 5.772, 3.02], [-9.115, 5.772, 3.02], [-6.076, 5.772, 3.02], [-3.038, 5.772, 3.02], [-10.634, 0.006, 4.054], [-7.596, 0.006, 4.054], [-4.557, 0.006, 4.054], [-1.519, 0.006, 4.054], [0.0, 2.826, 4.864], [-9.115, 2.826, 4.864], [-6.076, 2.826, 4.864], [-3.038, 2.826, 4.864], [-10.634, 1.616, 4.931], [-7.596, 1.616, 4.931], [-4.557, 1.616, 4.931], [-1.519, 1.616, 4.931], [-10.637, 4.233, 5.074], [-7.592, 4.233, 5.074], [-4.553, 4.233, 5.074], [-1.523, 4.233, 5.073], [-9.115, 3.046, 6.899], [-6.069, 3.044, 6.903], [-0.007, 3.044, 6.903], [-3.039, 3.042, 6.91], [-9.116, 5.626, 7.009], [-6.072, 5.625, 7.016], [-0.007, 5.626, 7.016], [-3.039, 5.626, 7.027], [-1.521, 4.426, 7.052], [-4.558, 4.427, 7.052], [-7.596, 4.429, 7.053], [-10.636, 4.43, 7.053], [-3.038, 1.446, 7.827], [-0.004, 1.446, 7.815], [-6.072, 1.446, 7.814], [-9.114, 1.446, 7.808], [-7.593, 1.476, 8.858], [-10.636, 1.476, 8.859], [-4.558, 1.476, 8.884], [-1.518, 1.475, 8.884], [-7.594, 4.322, 9.046], [-10.638, 4.322, 9.046], [-1.52, 4.322, 9.062], [-4.557, 4.322, 9.061], [-3.039, 4.346, 10.082], [-6.081, 4.346, 10.08], [0.004, 4.345, 10.081], [-9.115, 4.344, 10.078], [-7.624, 1.449, 10.736], [-4.582, 1.449, 10.76], [-1.498, 1.45, 10.761], [-10.606, 1.449, 10.738], [-9.114, 0.171, 10.996], [0.008, 0.17, 11.026], [-6.084, 0.17, 11.026], [-9.116, 2.72, 11.022], [-3.039, 0.173, 11.037], [-6.088, 2.722, 11.048], [0.007, 2.721, 11.048], [-3.041, 2.718, 11.055], [-7.071, 5.803, 13.373], [-7.074, 2.908, 13.376], [-11.176, 5.802, 13.373], [-11.173, 2.907, 13.376], [-3.045, 5.8, 13.443], [-3.045, 2.908, 13.448], [-9.121, 1.449, 14.71], [-9.121, 4.355, 14.721], [-5.074, 1.45, 14.785], [-5.075, 4.355, 14.795], [-1.014, 1.449, 14.786], [-1.014, 4.354, 14.795], [-7.116, 2.901, 16.241], [-7.116, 5.806, 16.241], [-11.124, 5.806, 16.238], [-11.124, 2.901, 16.239], [-3.045, 5.806, 16.268], [-3.045, 2.902, 16.269], [-5.083, 1.448, 17.724], [-1.003, 1.447, 17.721], [-9.12, 1.447, 17.716], [-5.083, 4.352, 17.731], [-1.003, 4.351, 17.728], [-9.12, 4.352, 17.723], [-3.038, 5.802, 19.184], [-11.145, 5.802, 19.19], [-7.1, 5.802, 19.194], [-3.038, 2.898, 19.185], [-11.145, 2.898, 19.19], [-7.1, 2.898, 19.194], [-1.017, 4.348, 20.662], [-9.133, 4.348, 20.659], [-5.054, 4.348, 20.655], [-1.017, 1.444, 20.655], [-9.133, 1.444, 20.651], [-5.055, 1.444, 20.647]]}, "structure_relaxed_in_r2scan": {"lattice_angstrom": [[0.0, 5.808, 0.0], [-12.153, 0.0, 0.0], [-2.562, 1.41, 38.403]], "species": ["Ag", "Ag", "Ag", "Ag", "Ag", "Ag", "Ag", "Ag", "Ag", "Ag", "Ag", "Ag", "Ag", "Ag", "Ag", "Ag", "Ag", "Ag", "O", "O", "O", "O", "O", "O", "O", "O", "Ga", "Ga", "Ga", "Ga", "Ga", "Ga", "Ga", "Ga", "O", "O", "O", "O", "O", "O", "O", "O", "Ga", "Ga", "Ga", "Ga", "Ga", "Ga", "Ga", "Ga", "O", "O", "O", "O", "O", "O", "O", "O", "O", "O", "O", "O", "O", "O", "O", "O", "Ga", "Ga", "Ga", "Ga", "Ga", "Ga", "Ga", "Ga", "O", "O", "O", "O", "O", "O", "O", "O", "Ga", "Ga", "Ga", "Ga", "Ga", "Ga", "Ga", "Ga", "O", "O", "O", "O", "O", "O", "O", "O", "O", "O", "O", "O", "O", "O", "O", "O", "Ga", "Ga", "Ga", "Ga", "Ga", "Ga", "Ga", "Ga", "O", "O", "O", "O", "O", "O", "O", "O", "Ga", "Ga", "Ga", "Ga", "Ga", "Ga", "Ga", "Ga", "O", "O", "O", "O", "O", "O", "O", "O", "O", "O", "O", "O", "O", "O", "O", "O", "Ga", "Ga", "Ga", "Ga", "Ga", "Ga", "Ga", "Ga", "O", "O", "O", "O", "O", "O", "O", "O", "Ga", "Ga", "Ga", "Ga", "Ga", "Ga", "Ga", "Ga", "O", "O", "O", "O", "O", "O", "O", "O", "Ag", "Ag", "Ag", "Ag", "Ag", "Ag", "Ag", "Ag", "Ag", "Ag", "Ag", "Ag", "Ag", "Ag", "Ag", "Ag", "Ag", "Ag", "Ag", "Ag", "Ag", "Ag", "Ag", "Ag", "Ag", "Ag", "Ag", "Ag", "Ag", "Ag", "Ag", "Ag", "Ag", "Ag", "Ag", "Ag"], "cartesian_positions_angstrom": [[-4.536, 4.391, -16.276], [-4.536, 1.488, -16.277], [-8.601, 4.392, -16.257], [-8.601, 1.487, -16.257], [-0.469, 4.392, -16.262], [-0.47, 1.488, -16.262], [-6.57, 0.035, -14.813], [-6.567, 2.94, -14.798], [-2.497, 0.035, -14.814], [-2.499, 2.94, -14.798], [-10.615, 0.035, -14.76], [-10.616, 2.94, -14.744], [-4.531, 1.481, -13.468], [-4.531, 4.398, -13.465], [-8.574, 1.489, -13.409], [-8.574, 4.388, -13.408], [-0.499, 1.489, -13.407], [-0.499, 4.388, -13.406], [-4.561, 1.671, -10.98], [-7.582, 1.666, -10.982], [-1.534, 1.666, -10.981], [-4.561, 4.209, -10.962], [-10.634, 1.665, -10.97], [-7.582, 4.214, -10.961], [-1.533, 4.214, -10.961], [-10.634, 4.215, -10.947], [-6.09, 2.938, -10.73], [-12.138, 2.938, -10.772], [-3.026, 2.938, -10.737], [-9.133, 2.938, -10.771], [-10.635, 0.042, -10.064], [-1.521, 0.041, -10.058], [-4.558, 0.041, -10.05], [-7.595, 0.041, -10.056], [-3.041, 0.057, -9.004], [-6.075, 0.057, -9.004], [-9.112, 0.057, -9.007], [-0.004, 0.057, -9.007], [-6.073, 2.914, -8.834], [-3.041, 2.914, -8.838], [-9.108, 2.913, -8.855], [-0.005, 2.913, -8.856], [-10.634, 2.942, -7.835], [-4.556, 2.945, -7.802], [-1.514, 2.944, -7.817], [-7.601, 2.944, -7.814], [-9.117, 5.759, -7.055], [0.003, 5.759, -7.056], [-3.035, 5.759, -7.048], [-6.078, 5.759, -7.048], [-4.556, 4.56, -6.953], [-7.596, 4.557, -6.958], [-1.518, 4.556, -6.959], [-10.633, 4.554, -6.969], [-4.557, 1.342, -6.866], [-10.633, 1.346, -6.875], [-7.594, 1.344, -6.869], [-1.52, 1.344, -6.87], [-3.038, 0.163, -5.039], [0.001, 0.162, -5.041], [-9.116, 0.162, -5.041], [-6.077, 0.163, -5.039], [-3.038, 2.77, -4.931], [0.0, 2.77, -4.931], [-9.115, 2.77, -4.931], [-6.076, 2.77, -4.931], [-1.519, 1.561, -4.864], [-10.634, 1.561, -4.864], [-7.596, 1.561, -4.864], [-4.557, 1.561, -4.864], [-3.038, 4.38, -4.054], [0.0, 4.38, -4.054], [-9.115, 4.38, -4.054], [-6.076, 4.38, -4.054], [-1.519, 4.423, -3.02], [-10.634, 4.423, -3.02], [-7.596, 4.423, -3.02], [-4.557, 4.423, -3.02], [-1.519, 1.426, -2.931], [-10.634, 1.426, -2.931], [-7.596, 1.426, -2.931], [-4.557, 1.426, -2.931], [0.0, 1.469, -1.897], [-9.115, 1.469, -1.897], [-6.076, 1.469, -1.897], [-3.038, 1.469, -1.897], [-1.519, 4.288, -1.087], [-10.634, 4.288, -1.087], [-7.596, 4.288, -1.087], [-4.557, 4.288, -1.087], [0.0, 3.079, -1.02], [-9.115, 3.079, -1.02], [-6.076, 3.079, -1.02], [-3.038, 3.079, -1.02], [0.0, 5.69, -0.913], [-9.115, 5.69, -0.913], [-6.076, 5.69, -0.913], [-3.038, 5.69, -0.913], [-1.519, 4.504, 0.913], [-10.634, 4.504, 0.913], [-7.596, 4.504, 0.913], [-4.557, 4.504, 0.913], [-1.519, 1.308, 1.02], [-10.634, 1.308, 1.02], [-7.596, 1.308, 1.02], [-4.557, 1.308, 1.02], [0.0, 0.099, 1.087], [-9.115, 0.099, 1.087], [-6.076, 0.099, 1.087], [-3.038, 0.099, 1.087], [-1.519, 2.918, 1.897], [-10.634, 2.918, 1.897], [-7.596, 2.918, 1.897], [-4.557, 2.918, 1.897], [0.0, 2.961, 2.931], [-9.115, 2.961, 2.931], [-6.076, 2.961, 2.931], [-3.038, 2.961, 2.931], [0.0, 5.772, 3.02], [-9.115, 5.772, 3.02], [-6.076, 5.772, 3.02], [-3.038, 5.772, 3.02], [-10.634, 0.006, 4.054], [-7.596, 0.006, 4.054], [-4.557, 0.006, 4.054], [-1.519, 0.006, 4.054], [0.0, 2.826, 4.864], [-9.115, 2.826, 4.864], [-6.076, 2.826, 4.864], [-3.038, 2.826, 4.864], [-10.634, 1.616, 4.931], [-7.596, 1.616, 4.931], [-4.557, 1.616, 4.931], [-1.519, 1.616, 4.931], [-10.633, 4.224, 5.04], [-7.596, 4.224, 5.041], [-4.558, 4.224, 5.038], [-1.519, 4.224, 5.038], [-9.115, 3.04, 6.874], [-6.075, 3.042, 6.869], [-0.001, 3.042, 6.869], [-3.038, 3.043, 6.866], [-9.115, 5.641, 6.968], [-6.077, 5.637, 6.958], [0.0, 5.637, 6.957], [-3.038, 5.635, 6.952], [-1.517, 4.435, 7.047], [-4.56, 4.435, 7.048], [-7.598, 4.435, 7.056], [-10.631, 4.435, 7.055], [-3.039, 1.441, 7.801], [0.006, 1.442, 7.813], [-6.082, 1.442, 7.816], [-9.115, 1.444, 7.834], [-7.59, 1.472, 8.855], [-10.64, 1.473, 8.855], [-4.554, 1.472, 8.836], [-1.522, 1.472, 8.833], [-7.592, 4.329, 9.006], [-10.637, 4.329, 9.007], [-1.52, 4.329, 9.002], [-4.554, 4.329, 9.004], [-3.037, 4.345, 10.049], [-6.074, 4.344, 10.057], [-0.001, 4.344, 10.056], [-9.114, 4.344, 10.063], [-7.611, 1.447, 10.77], [-4.569, 1.447, 10.736], [-1.506, 1.447, 10.73], [-10.616, 1.447, 10.771], [-9.114, 0.171, 10.946], [-0.013, 0.172, 10.96], [-6.062, 0.172, 10.96], [-9.114, 2.721, 10.97], [-3.035, 0.177, 10.96], [-6.062, 2.72, 10.981], [-0.014, 2.72, 10.981], [-3.035, 2.714, 10.978], [-7.085, 5.807, 13.404], [-7.085, 2.898, 13.405], [-11.162, 5.807, 13.405], [-11.163, 2.898, 13.406], [-3.053, 5.798, 13.463], [-3.053, 2.907, 13.466], [-9.121, 1.448, 14.74], [-9.122, 4.352, 14.757], [-5.084, 1.448, 14.796], [-5.087, 4.353, 14.812], [-1.016, 1.448, 14.795], [-1.012, 4.353, 14.81], [-7.114, 2.9, 16.259], [-7.114, 5.804, 16.26], [-11.135, 5.803, 16.254], [-11.135, 2.9, 16.254], [-3.046, 5.804, 16.274], [-3.046, 2.899, 16.275], [-5.079, 1.447, 17.74], [-1.012, 1.447, 17.74], [-9.127, 1.447, 17.732], [-5.073, 4.351, 17.752], [-1.016, 4.351, 17.752], [-9.128, 4.351, 17.742], [-3.041, 5.806, 19.198], [-11.148, 5.803, 19.201], [-7.103, 5.799, 19.204], [-3.041, 2.895, 19.199], [-11.148, 2.899, 19.201], [-7.103, 2.902, 19.204], [-1.017, 4.35, 20.67], [-9.132, 4.35, 20.663], [-5.065, 4.35, 20.662], [-1.016, 1.446, 20.661], [-9.128, 1.446, 20.65], [-5.072, 1.446, 20.651]]}}, {"contact_face": "(311)", "contact_strains_percent": [0.0, -5.3], "area_angstrom2": 52.9, "formula": "Ag40Ga48O72", "electron_barrier_eV": 0.44, "hole_barrier_eV": 3.75, "interface_energy_J_per_m2": 1.3, "k_mesh": [6, 4, 1], "largest_force_eV_per_angstrom": 0.093, "relaxation_settled": true, "thickest_mixed_layer_angstrom": 0.0, "contact_atoms": 40, "contact_atoms_over_3.6_angstrom_from_the_semiconductors": 32, "structure_from_the_learned_potential": {"lattice_angstrom": [[0.0, 5.808, 0.0], [-9.115, 0.0, 0.0], [-3.964, 2.847, 38.418]], "species": ["Ag", "Ag", "Ag", "Ag", "Ag", "Ag", "Ag", "Ag", "Ag", "Ag", "Ag", "Ag", "O", "O", "O", "O", "O", "O", "Ga", "Ga", "Ga", "Ga", "Ga", "Ga", "O", "O", "O", "O", "O", "O", "Ga", "Ga", "Ga", "Ga", "Ga", "Ga", "O", "O", "O", "O", "O", "O", "O", "O", "O", "O", "O", "O", "Ga", "Ga", "Ga", "Ga", "Ga", "Ga", "O", "O", "O", "O", "O", "O", "Ga", "Ga", "Ga", "Ga", "Ga", "Ga", "O", "O", "O", "O", "O", "O", "O", "O", "O", "O", "O", "O", "Ga", "Ga", "Ga", "Ga", "Ga", "Ga", "O", "O", "O", "O", "O", "O", "Ga", "Ga", "Ga", "Ga", "Ga", "Ga", "O", "O", "O", "O", "O", "O", "O", "O", "O", "O", "O", "O", "Ga", "Ga", "Ga", "Ga", "Ga", "Ga", "O", "O", "O", "O", "O", "O", "Ga", "Ga", "Ga", "Ga", "Ga", "Ga", "O", "O", "O", "O", "O", "O", "Ag", "Ag", "Ag", "Ag", "Ag", "Ag", "Ag", "Ag", "Ag", "Ag", "Ag", "Ag", "Ag", "Ag", "Ag", "Ag", "Ag", "Ag", "Ag", "Ag", "Ag", "Ag", "Ag", "Ag", "Ag", "Ag", "Ag", "Ag"], "cartesian_positions_angstrom": [[-7.159, 2.954, -16.005], [-7.158, 0.05, -16.0], [-2.728, 1.504, -15.96], [-2.728, 4.407, -15.958], [-0.526, 0.048, -14.65], [-0.518, 2.952, -14.637], [-4.816, 0.042, -14.391], [-4.823, 2.947, -14.389], [-7.275, 4.404, -13.59], [-7.275, 1.498, -13.59], [-2.586, 1.485, -13.239], [-2.583, 4.408, -13.235], [-7.593, 1.668, -11.078], [-7.594, 4.212, -11.057], [-1.52, 1.665, -11.023], [-4.556, 1.669, -11.019], [-1.521, 4.215, -11.001], [-4.557, 4.212, -10.993], [-0.001, 2.937, -10.761], [-6.06, 2.938, -10.754], [-3.068, 2.939, -10.713], [-7.59, 0.04, -10.105], [-4.559, 0.042, -10.082], [-1.513, 0.04, -10.059], [-6.086, 0.058, -9.059], [-9.097, 0.06, -9.058], [-3.038, 0.06, -9.045], [-9.112, 2.91, -8.882], [-6.082, 2.909, -8.873], [-3.037, 2.908, -8.844], [-4.567, 2.942, -7.809], [-1.51, 2.942, -7.81], [-7.598, 2.942, -7.818], [-6.08, 5.767, -7.057], [-9.11, 5.768, -7.052], [-3.04, 5.765, -7.054], [-1.513, 4.571, -7.015], [-4.561, 4.569, -7.01], [-7.596, 4.564, -7.007], [-1.512, 1.342, -6.902], [-4.562, 1.342, -6.9], [-7.597, 1.344, -6.902], [-3.036, 0.154, -5.075], [0.001, 0.155, -5.071], [-6.078, 0.155, -5.072], [-3.038, 2.77, -4.931], [0.0, 2.77, -4.931], [-6.076, 2.77, -4.931], [-1.519, 1.561, -4.864], [-7.596, 1.561, -4.864], [-4.557, 1.561, -4.864], [-3.038, 4.38, -4.054], [0.0, 4.38, -4.054], [-6.076, 4.38, -4.054], [-1.519, 4.423, -3.02], [-7.596, 4.423, -3.02], [-4.557, 4.423, -3.02], [-1.519, 1.426, -2.931], [-7.596, 1.426, -2.931], [-4.557, 1.426, -2.931], [0.0, 1.469, -1.897], [-6.076, 1.469, -1.897], [-3.038, 1.469, -1.897], [-1.519, 4.288, -1.087], [-7.596, 4.288, -1.087], [-4.557, 4.288, -1.087], [0.0, 3.079, -1.02], [-6.076, 3.079, -1.02], [-3.038, 3.079, -1.02], [0.0, 5.69, -0.913], [-6.076, 5.69, -0.913], [-3.038, 5.69, -0.913], [-1.519, 4.504, 0.913], [-7.596, 4.504, 0.913], [-4.557, 4.504, 0.913], [-1.519, 1.308, 1.02], [-7.596, 1.308, 1.02], [-4.557, 1.308, 1.02], [0.0, 0.099, 1.087], [-6.076, 0.099, 1.087], [-3.038, 0.099, 1.087], [-1.519, 2.918, 1.897], [-7.596, 2.918, 1.897], [-4.557, 2.918, 1.897], [0.0, 2.961, 2.931], [-6.076, 2.961, 2.931], [-3.038, 2.961, 2.931], [0.0, 5.772, 3.02], [-6.076, 5.772, 3.02], [-3.038, 5.772, 3.02], [-7.596, 0.006, 4.054], [-4.557, 0.006, 4.054], [-1.519, 0.006, 4.054], [0.0, 2.826, 4.864], [-6.076, 2.826, 4.864], [-3.038, 2.826, 4.864], [-7.596, 1.616, 4.931], [-4.557, 1.616, 4.931], [-1.519, 1.616, 4.931], [-7.596, 4.233, 5.076], [-4.555, 4.232, 5.074], [-1.52, 4.232, 5.072], [-3.035, 3.041, 6.903], [-0.006, 3.043, 6.902], [-6.07, 3.044, 6.901], [-3.037, 5.629, 7.01], [-6.071, 5.624, 7.013], [-0.006, 5.622, 7.017], [-1.524, 4.426, 7.053], [-7.595, 4.429, 7.054], [-4.554, 4.427, 7.058], [-3.035, 1.444, 7.82], [-0.009, 1.444, 7.81], [-6.065, 1.444, 7.809], [-7.595, 1.475, 8.842], [-4.551, 1.476, 8.875], [-1.521, 1.474, 8.884], [-7.594, 4.32, 9.046], [-1.535, 4.322, 9.06], [-4.546, 4.323, 9.061], [-0.004, 4.345, 10.062], [-6.074, 4.344, 10.083], [-3.041, 4.345, 10.107], [-7.57, 1.448, 10.709], [-4.576, 1.448, 10.756], [-1.517, 1.449, 10.764], [-6.077, 0.174, 10.994], [0.004, 0.17, 11.003], [-6.081, 2.717, 11.02], [0.003, 2.719, 11.024], [-3.038, 0.173, 11.059], [-3.041, 2.717, 11.08], [-8.01, 5.796, 13.231], [-8.006, 2.914, 13.236], [-3.322, 5.809, 13.584], [-3.323, 2.909, 13.587], [-5.771, 1.449, 14.382], [-5.776, 4.356, 14.384], [-0.96, 1.452, 14.629], [-0.954, 4.356, 14.637], [-7.865, 5.807, 15.955], [-7.865, 2.902, 15.958], [-3.433, 4.358, 15.995], [-3.432, 1.454, 16.0], [-1.283, 5.808, 17.236], [-1.283, 2.903, 17.235], [-5.847, 1.448, 17.33], [-5.847, 4.352, 17.331], [-8.328, 1.449, 18.527], [-8.329, 4.353, 18.528], [-3.754, 2.901, 18.564], [-3.754, 5.804, 18.564], [-6.227, 2.898, 19.884], [-6.228, 5.802, 19.885], [-1.687, 4.353, 19.847], [-1.687, 1.45, 19.847], [-4.157, 4.349, 21.176], [-4.157, 1.443, 21.175], [-8.709, 5.807, 21.082], [-8.709, 2.902, 21.081]]}, "structure_relaxed_in_r2scan": {"lattice_angstrom": [[0.0, 5.808, 0.0], [-9.115, 0.0, 0.0], [-4.011, 2.895, 38.406]], "species": ["Ag", "Ag", "Ag", "Ag", "Ag", "Ag", "Ag", "Ag", "Ag", "Ag", "Ag", "Ag", "O", "O", "O", "O", "O", "O", "Ga", "Ga", "Ga", "Ga", "Ga", "Ga", "O", "O", "O", "O", "O", "O", "Ga", "Ga", "Ga", "Ga", "Ga", "Ga", "O", "O", "O", "O", "O", "O", "O", "O", "O", "O", "O", "O", "Ga", "Ga", "Ga", "Ga", "Ga", "Ga", "O", "O", "O", "O", "O", "O", "Ga", "Ga", "Ga", "Ga", "Ga", "Ga", "O", "O", "O", "O", "O", "O", "O", "O", "O", "O", "O", "O", "Ga", "Ga", "Ga", "Ga", "Ga", "Ga", "O", "O", "O", "O", "O", "O", "Ga", "Ga", "Ga", "Ga", "Ga", "Ga", "O", "O", "O", "O", "O", "O", "O", "O", "O", "O", "O", "O", "Ga", "Ga", "Ga", "Ga", "Ga", "Ga", "O", "O", "O", "O", "O", "O", "Ga", "Ga", "Ga", "Ga", "Ga", "Ga", "O", "O", "O", "O", "O", "O", "Ag", "Ag", "Ag", "Ag", "Ag", "Ag", "Ag", "Ag", "Ag", "Ag", "Ag", "Ag", "Ag", "Ag", "Ag", "Ag", "Ag", "Ag", "Ag", "Ag", "Ag", "Ag", "Ag", "Ag", "Ag", "Ag", "Ag", "Ag"], "cartesian_positions_angstrom": [[-7.166, 2.93, -16.013], [-7.164, 0.03, -16.015], [-2.733, 1.47, -15.958], [-2.73, 4.384, -15.958], [-0.522, 0.03, -14.62], [-0.518, 2.939, -14.599], [-4.825, 0.034, -14.383], [-4.828, 2.94, -14.364], [-7.262, 4.39, -13.617], [-7.265, 1.483, -13.615], [-2.6, 1.486, -13.252], [-2.605, 4.396, -13.249], [-7.598, 1.674, -10.998], [-7.598, 4.215, -10.973], [-1.502, 1.67, -10.954], [-4.57, 1.675, -10.951], [-1.499, 4.22, -10.929], [-4.572, 4.218, -10.927], [0.005, 2.944, -10.743], [-6.068, 2.945, -10.76], [-3.058, 2.947, -10.766], [-7.594, 0.046, -10.072], [-4.563, 0.049, -10.057], [-1.51, 0.047, -10.036], [-6.087, 0.062, -9.003], [-9.099, 0.062, -8.997], [-3.039, 0.062, -9.001], [-9.109, 2.916, -8.836], [-6.086, 2.916, -8.843], [-3.037, 2.917, -8.848], [-4.559, 2.945, -7.828], [-1.521, 2.946, -7.82], [-7.594, 2.947, -7.806], [-6.077, 5.76, -7.056], [-9.112, 5.76, -7.05], [-3.04, 5.76, -7.056], [-1.518, 4.56, -6.959], [-4.559, 4.557, -6.96], [-7.595, 4.558, -6.943], [-1.518, 1.346, -6.867], [-4.558, 1.347, -6.869], [-7.595, 1.345, -6.86], [-3.039, 0.163, -5.037], [-0.002, 0.164, -5.034], [-6.074, 0.163, -5.035], [-3.038, 2.77, -4.931], [0.0, 2.77, -4.931], [-6.076, 2.77, -4.931], [-1.519, 1.561, -4.864], [-7.596, 1.561, -4.864], [-4.557, 1.561, -4.864], [-3.038, 4.38, -4.054], [0.0, 4.38, -4.054], [-6.076, 4.38, -4.054], [-1.519, 4.423, -3.02], [-7.596, 4.423, -3.02], [-4.557, 4.423, -3.02], [-1.519, 1.426, -2.931], [-7.596, 1.426, -2.931], [-4.557, 1.426, -2.931], [0.0, 1.469, -1.897], [-6.076, 1.469, -1.897], [-3.038, 1.469, -1.897], [-1.519, 4.288, -1.087], [-7.596, 4.288, -1.087], [-4.557, 4.288, -1.087], [0.0, 3.079, -1.02], [-6.076, 3.079, -1.02], [-3.038, 3.079, -1.02], [0.0, 5.69, -0.913], [-6.076, 5.69, -0.913], [-3.038, 5.69, -0.913], [-1.519, 4.504, 0.913], [-7.596, 4.504, 0.913], [-4.557, 4.504, 0.913], [-1.519, 1.308, 1.02], [-7.596, 1.308, 1.02], [-4.557, 1.308, 1.02], [0.0, 0.099, 1.087], [-6.076, 0.099, 1.087], [-3.038, 0.099, 1.087], [-1.519, 2.918, 1.897], [-7.596, 2.918, 1.897], [-4.557, 2.918, 1.897], [0.0, 2.961, 2.931], [-6.076, 2.961, 2.931], [-3.038, 2.961, 2.931], [0.0, 5.772, 3.02], [-6.076, 5.772, 3.02], [-3.038, 5.772, 3.02], [-7.596, 0.006, 4.054], [-4.557, 0.006, 4.054], [-1.519, 0.006, 4.054], [0.0, 2.826, 4.864], [-6.076, 2.826, 4.864], [-3.038, 2.826, 4.864], [-7.596, 1.616, 4.931], [-4.557, 1.616, 4.931], [-1.519, 1.616, 4.931], [-7.595, 4.224, 5.037], [-4.559, 4.223, 5.035], [-1.517, 4.223, 5.033], [-3.037, 3.043, 6.86], [0.001, 3.041, 6.867], [-6.074, 3.04, 6.869], [-3.037, 5.638, 6.942], [-6.073, 5.638, 6.959], [0.0, 5.636, 6.958], [-1.52, 4.435, 7.05], [-7.592, 4.435, 7.055], [-4.555, 4.435, 7.055], [-3.038, 1.441, 7.805], [0.004, 1.442, 7.82], [-6.073, 1.442, 7.827], [-7.595, 1.471, 8.848], [-4.546, 1.472, 8.842], [-1.523, 1.471, 8.836], [-7.593, 4.325, 9.001], [-1.532, 4.326, 8.997], [-4.544, 4.326, 9.003], [-0.007, 4.341, 10.038], [-6.068, 4.34, 10.055], [-3.037, 4.342, 10.072], [-7.574, 1.441, 10.765], [-4.563, 1.443, 10.758], [-1.52, 1.444, 10.743], [-6.059, 0.17, 10.926], [-0.017, 0.168, 10.929], [-6.06, 2.713, 10.951], [-0.015, 2.718, 10.954], [-3.033, 0.173, 10.973], [-3.034, 2.714, 10.998], [-7.973, 5.802, 13.246], [-7.977, 2.904, 13.249], [-3.317, 5.806, 13.618], [-3.314, 2.905, 13.615], [-5.751, 1.45, 14.366], [-5.754, 4.356, 14.385], [-0.944, 1.449, 14.598], [-0.94, 4.358, 14.618], [-7.847, 5.809, 15.957], [-7.844, 2.914, 15.957], [-3.412, 4.356, 16.014], [-3.41, 1.456, 16.013], [-1.276, 5.811, 17.244], [-1.275, 2.908, 17.235], [-5.844, 1.459, 17.341], [-5.842, 4.366, 17.348], [-8.333, 1.459, 18.526], [-8.333, 4.362, 18.534], [-3.765, 2.914, 18.581], [-3.764, 5.815, 18.575], [-6.254, 2.916, 19.872], [-6.254, 5.818, 19.879], [-1.706, 4.364, 19.825], [-1.707, 1.462, 19.831], [-4.197, 4.371, 21.17], [-4.196, 1.468, 21.162], [-8.743, 5.818, 21.065], [-8.744, 2.911, 21.057]]}}], "notes_on_the_results": {"notes": ["at electron barriers under 0.31 eV the Fermi level is inside r²SCAN's own conduction band, whose electrons may hold the barrier up", "the valence edge is the highest level on the k-mesh, without spin–orbit coupling, so the gap and the hole barrier may be a little over this method's converged values"]}, "run_times": ["structure search with the learned potential PET-MAD, 3 runs (108 to 214 atoms): 564 to 745 s each on 16 vCPUs (AMD EPYC, Intel Xeon).", "r²SCAN relaxation, 3 runs (108 to 214 atoms): 159 to 569 s each on 16 vCPUs (AMD EPYC).", "r²SCAN single point (108 atoms): 551 s on 16 vCPUs (AMD EPYC).", "r²SCAN single point, 2 runs (160 to 214 atoms): 336 to 461 s each on 16 vCPUs (AMD EPYC)."]}